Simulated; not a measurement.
{"formula": "NpI2Cl3", "space_group": "Imm2", "property": "electric field gradients and quadrupole couplings", "method": {"name": "r²SCAN+rVV10", "program": "dft", "known_error": "In our tests on 74 crystals, none a known magnet or with a U, 83 quadrupole couplings lay typically 10% from the measured ones, but small ones can be far off, and in four salts with nearly degenerate d orbitals Fe's Mössbauer splittings were mostly 1.6 to 3 times too large."}, "notes": ["The gradients are for atoms at rest. Vzz is the tensor's principal value of largest size. A coupling is the size of eQVzz/h, for the isotope's tabulated quadrupole moment Q (Stone, IAEA, INDC(NDS)-0833, 2021). A site's number counts its element's sites in the structure's order.", "Spin–orbit coupling is left out, which can move the gradients at and beside Np and I. In our tests it moved some heavy elements' by next to nothing, and Bi's in Bi₂Se₃ by over half.", "The gradients are those of the magnetic state, whose order, uneven filling of the orbitals or slight distortion can give a site a gradient or an asymmetry that the structure's symmetry forbids. Where it makes a site's atoms differ, the largest is given. An NQR line leaves out the hyperfine field of that order, which would split it.", "The remaining notes are on the crystal's structure and ground state.", "A partly filled 5f shell has several states in r²SCAN, and a calculation can end in one that is up to 0.1 eV per atom above the lowest, with another gap and another ranking of the magnetic orders.", "The ground state's moments on neptunium are the spins alone, without the orbital moments that spin–orbit coupling brings. The real moments on neptunium, and their order, may be quite different, or they may vanish.", "r²SCAN puts the filled 5f levels of neptunium too high and the empty ones too low, so the real gap may be much wider than r²SCAN's, as it was by 1.5 to 2 eV in our tests of three dioxides.", "r²SCAN+rVV10 can choose the wrong magnetic order, or give one to a crystal that really has none."], "structure": {"cell": {"a": 5.36, "b": 7.674, "c": 12.971}, "sites": [["Np", "2a", 0, 0, 0], ["I", "4d", 0, 0.2552, 0.162], ["Cl", "2b", 0, 0.5, 0.4965], ["Cl", "4d", 0, 0.236, 0.8709]], "relaxed_in": "r²SCAN+rVV10", "starting_structure": "a calculated one from the Alexandria database"}, "values": {"sites": {"Np": {"Vzz_1e21_V_per_m2": null}, "I": {"Vzz_1e21_V_per_m2": 22.0, "asymmetry": 0.04, "isotope": "127I", "quadrupole_coupling_size_MHz": 366, "highest_NQR_line_MHz": 110}, "Cl1": {"Vzz_1e21_V_per_m2": 8.83, "asymmetry": 0.3, "Vzz_axis": "along a (towards a neighbouring Np)", "isotope": "35Cl", "quadrupole_coupling_size_MHz": 17.4, "highest_NQR_line_MHz": 8.85}, "Cl2": {"Vzz_1e21_V_per_m2": 5.12, "asymmetry": 0.45, "Vzz_axis": "towards a neighbouring Np", "isotope": "35Cl", "quadrupole_coupling_size_MHz": 10.1, "highest_NQR_line_MHz": 5.22}}}, "ground_state": {"method": "r²SCAN+rVV10", "program": "dft", "energy_above_hull_meV_per_atom": 314, "magnetic_order": "antiferromagnetic"}, "notes_on_the_results": {"notes": ["In 10²¹ V/m², Vzz comes out as +18.9 (asymmetry 0.48) at Np. That isn't given as a value, since the f shell may be partly filled, and this calculation can't be relied on for which of its orbitals are filled.", "By Löwdin's projections, Cl1's p orbital along the axis of Vzz holds 1.66 electrons, and the two across it 1.84 each on average; Cl2's p orbital along the axis of Vzz holds 1.66 electrons, and the two across it 1.78 each on average. These counts move charge from anions to cations, so they compare only between sites with like neighbours, and to about 0.03 electron. In our tests an imbalance of under 0.2 electron followed the gradient poorly."]}, "run_times": {"this_property": ["r²SCAN+rVV10 single point with electric field gradients (12 atoms, 96 k-points, spin-polarised): 75 s on 16 vCPUs (Intel Xeon).", "r²SCAN+rVV10 single point (12 atoms, 96 k-points, spin-polarised): 76 s on 16 vCPUs (Intel Xeon).", "Together these used 40 vCPU-minutes."]}}